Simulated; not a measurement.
{"formula": "La12Ni6Si", "space_group": "Im-3", "property": "phonon-limited electrical resistivity", "method": {"name": "An attempt at harmonic phonons and their coupling to the electrons by linear response in r²SCAN, without spin–orbit coupling, and then at the Boltzmann equation, whose result our own script scales to the converged plasma energy", "program": "dft"}, "notes": ["The DFT code relaxed the crystal again in r²SCAN, where its volume is the same. Linear response gave its harmonic phonons and their coupling to the electrons, on a mesh that stands for a supercell 18 Å wide. The electrons' smearing of 0.4 eV, with which the phonons were calculated, can hide a weak charge-density wave. For the sums over the Fermi surface, the phonons and their coupling were interpolated onto a much denser mesh."], "caution": "Some of these results are doubtful; see the notes after them.", "values": {"resistivity_300K_microohm_cm": null}, "structure": {"cell": {"a": 10.133}, "sites": [["La", "24g", 0, 0.1785, 0.3086], ["Ni", "12e", 0.1271, 0, 0.5], ["Si", "2a", 0, 0, 0]], "relaxed_in": "r²SCAN", "starting_structure": "a calculated one from the Alexandria database"}, "ground_state": {"method": "r²SCAN", "program": "dft", "energy_above_hull_meV_per_atom": 36, "magnetic_order": "none"}, "notes_on_the_results": {"notes": ["No value is given. Its electrons' mean free path would be only a few atomic spacings, where the Boltzmann equation fails.", "The run's numbers follow all the same. They may be far off.", "By the Boltzmann equation, phonons give a perfect crystal 433 μΩ cm at 300 K.", "Carriers, in r²SCAN: a plasma energy of 1.96 eV, 0.99 states per eV per atom at the Fermi level, and a root mean square speed of 0.20 × 10⁶ m/s.", "Scattering: λ = 1.46, and λ_tr = 1.47 with each collision counted by how much it turns the current. Half of λ_tr comes from phonons under 5.0 meV. The lifetime, by Drude's formula, is 2.95 fs.", "In μΩ cm, the resistivity is 1207 λ_tr over the square of the plasma energy in eV, times 0.99 for how fully 300 K excites the phonons, and times 0.94 for the rest: the current favours the states that scatter least, and the bands change within kT of the Fermi level. With only the temperature and the phonons' excitation changed, as in Ziman's formula, it rises by 0.338% per K at 300 K, and falls to 102 μΩ cm at 77 K, where that formula errs high. Half of the resistivity at 77 K comes from phonons under 4.8 meV.", "The mean free path, weighted by the current, is 0.689 nm. That is so short that a real crystal's resistivity would begin to saturate, below this value. A square wire 8 nm wide along an edge of the cubic cell would have 461 μΩ cm, if its walls scatter every electron diffusely. Wires in other directions may differ: in our two tests on cubic metals, they gave up to 7% more in NiAl, and about twice as much in ReO₃.", "By Drude's formula, the resistivity is scaled from the plasma energy on the Fermi surface's mesh to the converged one. The mean free path isn't scaled, and its change with the mesh isn't given. With an eighth of the points on the mesh for the Fermi surface, the resistivity comes out within 1%, and the wire's differs by under 1%. The density of states on the mesh for the Fermi surface is 7% below the converged one, so λ is probably about as much too low. The figure that is given for the states at the Fermi level is the converged one, and not the mesh's. There were 2 runs, in which the phonons' mesh, the k-points and the Fermi surface's mesh stood for supercells of the following widths. At 18, 35 and 88 Å, the Fermi surface wasn't well resolved, and λ was 1.46. The run at 18, 35 and 123 Å gave this result. The phonons' own mesh wasn't refined.", "Its λ is over 1.3, and one so large is often overstated. In our test, three compounds with one got about two to four times the λ that measurements give. The resistivity rises with λ. Spin fluctuations are left out, and if they are strong here they would add to the resistivity."], "on_the_method": {"known_error": "In our tests it gave 0.35 to 1.6 times the measured resistivities of 37 compounds, and typically 0.85 times. Those runs had passed the checks that this one failed."}}, "run_times": {"this_property": ["r²SCAN single point (19 atoms, 3×3×3 k-mesh): 21 s on 4 vCPUs (Intel Xeon).", "r²SCAN single point (19 atoms, 6×6×6 k-mesh): 15 s on 16 vCPUs (Intel Xeon).", "r²SCAN relaxation (19 atoms, 5×5×5 k-mesh, 2 steps): 13 s on 16 vCPUs (Intel Xeon).", "r²SCAN DFPT electron–phonon coupling with its ground state, Boltzmann resistivity and Eliashberg equations, 2 runs (19 atoms, 4×4×4 k-mesh, 2×2×2 q-mesh): 41 min (10×10×10 fine k- and q-mesh) and 50 min (14×14×14 fine k- and q-mesh) on 60 vCPUs (Intel Xeon).", "Together these used 90 vCPU-hours."]}}